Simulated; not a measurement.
{"formula": "AuRu(SO4)2", "space_group": "P-1", "property": "magnetic ground state among collinear orders", "method": {"name": "r²SCAN", "program": "dft", "known_error": "On insulators without a U in our tests, it told rightly whether a magnet has a net moment or is an antiferromagnet in 124 of 135, missed measured ordered moments by 0.4 μB on average, and gave an order to 9 of 22 that really have none. Its competing phases and elements may have used one too. Put on one zero, their energies agreed within 0.13 meV per atom in nine of ten, but about one magnetic run in fifty ended in another state."}, "notes": ["The moments are spins alone, and a site's is that within a sphere whose radius is about 0.4 of its atom's shortest bond. That holds only a third to three quarters of a 4d or 5d ion's spin.", "The values with spin–orbit coupling rest on a further run, with no atom moved and the spins started along c. All the others leave it out.", "The magnetic orders were compared without spin–orbit coupling, which is strong on Ru, and can change which is lowest."], "caution": "Some of these results are doubtful; see the notes after them.", "structure": {"cell": {"a": 4.834, "b": 4.847, "c": 7.838, "alpha": 89.29, "beta": 83.95, "gamma": 65.1}, "sites": [["Au", "1a", 0, 0, 0], ["Ru", "1g", 0, 0.5, 0.5], ["S", "2i", 0.4021, 0.8512, 0.3053], ["O", "2i", 0.2562, 0.748, 0.4498], ["O", "2i", 0.2586, 0.2806, 0.6883], ["O", "2i", 0.287, 0.1898, 0.3173], ["O", "2i", 0.3605, 0.7591, 0.1345]], "relaxed_in": "r²SCAN", "starting_structure": "a calculated one from the Alexandria database"}, "values": {"magnetic_order": "antiferromagnetic", "kind_of_order_is_decided_in_this_method": true, "net_moment_μB_per_formula_unit": 0.0, "site_moments_μB": {"Ru": [0.61, -0.61]}, "with_spin_orbit": {"sizes_of_spin_moments_μB": {"Ru": 0.6}}, "without_it_on_the_same_k_points": {"sizes_of_spin_moments_μB": {"Ru": 0.61}}}, "ground_state": {"method": "r²SCAN", "program": "dft", "energy_above_hull_meV_per_atom": 33}, "notes_on_the_results": {"notes": ["The crystal's relaxation began in space group C2/m with 12 atoms in the primitive cell, and didn't keep that symmetry.", "Spins are opposed in half of the Ru–Ru pairs at 4.84 Å and in all at 5.21 Å. The spins form alternating (010) layers, 4.4 Å apart.", "This is the lowest state found from 16 collinear starts. With the two compared states relaxed and with the full k-points, this state lies 21 meV per Ru below parallel spins.", "Parallel spins gain 272 meV per Ru by a distortion that changes the crystal's symmetry, to which an opposed order led, and the comparison allows for that.", "Without a U, the gap in r²SCAN of a compound with moments on an open d shell can be several times too narrow."]}}